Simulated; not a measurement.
{"formula": "SrCo(PO4)2", "space_group": "R-3", "property": "relaxed structure and formation energy", "method": {"name": "r²SCAN+U (U = 2.3 eV on Co)", "program": "dft", "known_error": "On oxides and halides with a U in our tests, it missed measured formation enthalpies by 0.03 eV per atom and volumes by 1% on average. Its competing phases and elements may have used any of our builds. Put on one zero, their energies agreed within 0.13 meV per atom in nine of ten, but about one magnetic run in fifty ended in another state."}, "notes": ["A learned potential took the relaxation's first steps, and DFT finished it. No distortion of lower symmetry was looked for, except any that an order of spins or orbitals brings, so the crystal may be unstable against one.", "The hull is built from a list of measured and predicted phases of these elements, in the same method. Most of those were relaxed by a learned potential and then loosely by DFT, which in a few left the potential's cell as it was.", "The energies of the metals with a U, and of O₂, F₂ and Cl₂, each have a shift that is fitted to measured formation enthalpies.", "A label such as O1 counts that element's sites, in the structure's order.", "The formation energy is relative to fcc Sr (ferromagnetic in r²SCAN, unlike the real metal; the moments lower that metal by about 8 meV per Sr atom), Co's fitted energy, black P (measured enthalpies usually start from red P or else from white P, which lies higher) and O₂'s fitted energy.", "Its gap is called direct or indirect in the zone of the magnetic cell, which is twice as large as the crystal's primitive cell and folds its bands.", "In our tests on oxides, the gap in r²SCAN with a U missed measured ones by 0.5 eV on average, and was about as often too wide as too narrow.", "r²SCAN+U can choose the wrong magnetic order, or give one to a crystal that really has none."], "caution": "Some of these results are doubtful; see the notes after them.", "structure": {"cell": {"a": 4.648, "c": 21.662}, "sites": [["Sr", "3a", 0, 0, 0], ["Co", "3b", 0, 0, 0.5], ["P", "6c", 0, 0, 0.2385], ["O", "6c", 0, 0, 0.3086], ["O", "18f", 0.0034, 0.3615, 0.8843]], "relaxed_in": "r²SCAN+U (U = 2.3 eV on Co)", "before_relaxation": {"source": "a calculated one from the Alexandria database", "space_group": "R-3", "cell": {"a": 4.704, "c": 22.17}, "sites": [["Sr", "3a", 0, 0, 0], ["Co", "3b", 0, 0, 0.5], ["P", "6c", 0, 0, 0.2375], ["O", "6c", 0, 0, 0.3069], ["O", "18f", 0.0035, 0.3631, 0.884]]}}, "values": {"formation_energy_eV_per_atom": -2.307, "energy_above_hull_meV_per_atom": 117, "band_gap_eV": 1.33, "gap_is_direct": false, "least_direct_gap_eV": 1.42, "density_g_per_cm3": 4.14, "volume_Å3_per_atom": 11.26, "magnetic_order": "antiferromagnetic", "kind_of_order_is_decided_in_this_method": true, "net_moment_μB_per_formula_unit": 0.0, "dimensions_of_bonding": 3, "is_polar": false, "nearest_neighbours_Å": {"P–O": 1.52, "Co–O": 1.87, "Sr–O": 2.74}, "neighbours": {"Sr": "12 O (6 at 2.74 and 6 at 3.01 Å)", "Co": "6 O at 1.87 Å [CoO₆ octahedron]", "P": "4 O (1 at 1.52 and 3 at 1.55 Å)", "O1": "1 P at 1.52 Å and 3 Sr at 2.74 Å", "O2": "1 P at 1.55 Å, 1 Co at 1.87 Å (P–O–Co 131°) and 1 Sr at 3.01 Å"}, "lowest_mixture_of_other_formulas": [{"formula": "SrCoP2O7", "space_group": "P2_1/c", "share_of_atoms": 0.917, "formation_energy_eV_per_atom": -2.644, "structure_is_from": "the Materials Project"}, {"formula": "O2", "share_of_atoms": 0.083}], "energy_above_that_mixture_meV_per_atom": 117}, "notes_on_the_results": {"notes": ["Through its 12 O, Sr shares edges with 6 Sr and 6 P, and corners with 6 Co. Through its 6 O, Co shares corners with 6 Sr and 6 P. Through its 4 O, P shares edges with 3 Sr, and corners with 3 Co.", "No other structure of this formula was found to lie lower.", "Occupations of the d shells' natural orbitals, out of 1 for each spin, with U = 2.3 eV on Co: Co, majority 1.00 × 3, 0.51 × 2 and minority 1.00, 0.99, 0.38, 0.37, 0.25.", "The electrons with a U may settle in several states, and this is the lowest that a search found in this cell."]}, "run_times": {"relaxation_and_ground_state": ["The learned potential PET-OMat, first guess at the structure, which DFT may not use (12 atoms): 8 s on 4 vCPUs (Intel Xeon).", "r²SCAN+U single point, 16 runs: from 6 s (12 atoms, 49 k-points, light settings) to 45 s (12 atoms, 200 k-points, spin-polarised, light settings) on 4 vCPUs (Intel Xeon), summing to 5.6 min.", "r²SCAN+U single point, 12 runs (spin-polarised): from 7 s (24 atoms, 32 k-points, light settings) to 1.8 min (12 atoms, 770 k-points) on 16 vCPUs (Intel Xeon), summing to 6.2 min.", "r²SCAN+U relaxation, 6 runs (spin-polarised): from 12 s (12 atoms, 196 k-points, 7 steps) to 1.8 min (24 atoms, 128 k-points, 12 steps) on 16 vCPUs (Intel Xeon), summing to 4.4 min.", "r²SCAN+U search for the lowest filling of the orbitals, 3 runs (spin-polarised, light settings): from 24 s (24 atoms, 12 k-points) to 92 s (12 atoms, 25 k-points) on 4 vCPUs (Intel Xeon), summing to 2.8 min.", "r²SCAN+U single point with band energies, 3 runs (24 atoms, 196 k-points, spin-polarised): from 56 s (bands at 45 k-points) to 90 s (bands at 155 k-points) on 16 vCPUs (Intel Xeon), summing to 3.6 min.", "Together these used 4.3 vCPU-hours."]}}